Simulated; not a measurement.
{"step": "CCHCHCHCHC* + O* → CCHCHCCHC* + OH*", "face": "Ru(10-11)", "about": "Part of a network of reactions for the thermal atomic layer deposition of Ru on itself. The slab was cut from the crystal at rev-vdW-DF2's lattice (a = 2.711, c = 4.276 Å), and is 6.5 Å thick, with its lowest 50% of atoms held. In rev-vdW-DF2 its surface energy is 10% above that of the lowest face that was tried, (0001). In rev-vdW-DF2's tests of this slab with Cl, CO and an adatom, a finer k-mesh than the energies' moved an energy of adsorption by up to 0.02 eV (1.0%), a wider cell (where the site was the same) by 0.008 eV (0.4%), and more held layers by 0.09 eV (4.8%), where the percentages are of those energies' mean size.", "method": "Plane-wave PAW DFT in our DFT code. rev-vdW-DF2 made the structures and vibrations, from starts that learned potentials proposed, and r²SCAN+rVV10, optB88-vdW and RPBE are single points on those structures. optB88-vdW is close kin to rev-vdW-DF2, so their agreement shows little, and RPBE has no dispersion, so it binds large fragments too weakly. A star marks what is adsorbed. Each fragment is alone in its cell on a clean face, where a film that grows is crowded and rough. Energies are electronic, with no zero-point energy unless they say so. The slab is Ru56, with its lowest 28 atoms held, in a cell of 0.93 nm² by 22.5 Å, with a dipole correction. Its k-mesh is 2×2 shifted for structures and 3×3 for energies, which are extrapolated from a Gaussian smearing of 0.2 eV. Each energy had a search for lower electronic states. rev-vdW-DF2's also tested for a magnet, and the other methods have spin only where it found one. Wavenumbers are with the slab held still, so by the reduced mass the stretch of a bond to one of its atoms is too low, by up to about half where that atom is much the lighter. Reactants and products are each at their lowest found, and apart, from runs that aren't among those timed here. Atoms count as bonded within 1.22 times the sum of their covalent radii plus 0.1 Å, and hollows of different stacking aren't told apart.", "search": "The learned potential PET-MAD began 18 scans and 40 guesses with the bonds half made, and refined the lowest, which it also tried at 24 other places. Another learned potential climbed from 32 copies of the lowest tops. DFT tried 3 of the lowest paths, and a lower one may exist. Moves between sites and conformers are taken to be faster than the step. One calculator jumped between all these structures, which is the likely cause of any warning on its trajectory's energy.", "known_errors": ["Against 15 barriers of small molecules on Ru, Rh, Ir and NiAl, derived from measurements (three are those of functionals that match molecular beams, one of them RPBE), the mean absolute error was 0.41 eV (46% of the mean size) in rev-vdW-DF2, 0.50 (55%) in r²SCAN+rVV10, 0.35 (39%) in optB88-vdW and 0.16 (18%) in RPBE. On average rev-vdW-DF2 put the 7 from the gas 0.56 eV (77%) too low, the 5 splittings on the surface 0.29 eV (31%) too low and the 3 recombinations 0.28 eV (22%) too high. In rev-vdW-DF2, 29 differences between them of over 0.2 eV (0.87 on average) were 58% off, and 86% had the right sign. So rev-vdW-DF2 missed our pass mark (0.2 eV and 25%, with differences under 50% off and 85% right in sign). RPBE met it. Trends between faces are barely tested. No measured case had a halogen, a precursor or a large ligand, or was on Mo or a silicide.", "A random 162 steps were searched again on PET-MAD alone, about three times as hard and from another seed. In rev-vdW-DF2 its top was over 0.1 eV lower (about 14% of a typical barrier) in 24, and that much higher in 11. Only 10 of the lower ones were converged saddles that lead to the products, and those were at most 0.5 eV lower.", "As a test of the program alone, VASP made r²SCAN+rVV10 single points on the same structures for 1099 steps of smaller fragments without spin. Its barriers differed from our DFT code's by a mean 0.004 eV (0.6% of their mean size), and by at most 0.03."], "outcome": "The top is a saddle that was converged on DFT's forces, with a negative curvature along its mode. DFT relaxations from its two sides gave the structures before and after it. Those could stop at 0.05 eV/Å, so either may be a shelf and no true minimum.", "top_above_the_reactants_eV": {"rev-vdW-DF2": 1.38, "r²SCAN+rVV10": 1.46, "optB88-vdW": 1.42, "RPBE": 1.44, "range": "0.08 eV, 6% of their mean size (0.08 eV without RPBE)"}, "reaction_energy_eV": {"rev-vdW-DF2": 0.12, "r²SCAN+rVV10": 0.08, "optB88-vdW": 0.11, "RPBE": 0.14, "range": "0.06 eV, 53% of their mean size (0.04 eV without RPBE)", "signs": "agree"}, "rates": {"about": "By transition-state theory, at kT/h over the highest in free energy of the top and the two sides, with no tunnelling, diffusion or count of equivalent paths. Where two fragments meet, a constant is per site, and is to be multiplied by both coverages. The adsorbate's atoms vibrate harmonically on a rigid slab, with imaginary modes and those under 50 cm⁻¹ raised to that, which understates the entropy of what is loosely bound.", "°C": [200, 300, 400], "forward": {"rev-vdW-DF2_zero_point_change_to_the_top_eV": -0.12, "rev-vdW-DF2_prefactor_over_the_top_at_300_°C_per_s": "1.2e+13", "log10_rate_constant_per_s": {"rev-vdW-DF2": [-0.4, 2.0, 3.7], "r²SCAN+rVV10": [-1.3, 1.3, 3.1], "optB88-vdW": [-0.8, 1.7, 3.5], "RPBE": [-1.1, 1.5, 3.2], "range": [0.9, 0.7, 0.6], "range_without_RPBE": [0.9, 0.7, 0.6]}}, "backward": {"rev-vdW-DF2_zero_point_change_to_the_top_eV": -0.13, "rev-vdW-DF2_prefactor_over_the_top_at_300_°C_per_s": "5.9e+12", "log10_rate_constant_per_s": {"rev-vdW-DF2": [0.7, 2.8, 4.3], "r²SCAN+rVV10": [-0.6, 1.7, 3.4], "optB88-vdW": [0.2, 2.4, 4.0], "RPBE": [0.2, 2.4, 4.0], "range": [1.3, 1.1, 0.9], "range_without_RPBE": [1.3, 1.1, 0.9]}}}, "in_rev-vdW-DF2": {"apart": {"CCHCHCHCHC*": "C to 4 Ru (×2); C to 1 Ru (×3); C to 2 Ru; H to 1 Ru", "O*": "O to 3 Ru", "CCHCHCCHC*": "C to 4 Ru (×2); C to 1 Ru (×3); C to 2 Ru", "OH*": "O to 3 Ru"}, "along_the_path": {"before": {"eV_against_the_top_on_the_structures_mesh": -0.69, "parting_C6–H7_Å": 1.1, "forming_H7–O11_Å": 1.9, "bonded": "C to 4 Ru (×2); C to 1 Ru (×4); O to 3 Ru"}, "top": {"eV_against_the_top_on_the_structures_mesh": 0.0, "parting_C6–H7_Å": 1.42, "forming_H7–O11_Å": 1.32, "bonded": "C to 4 Ru (×2); C to 1 Ru (×3); C to 2 Ru; H to 1 Ru; O to 2 Ru"}, "after": {"eV_against_the_top_on_the_structures_mesh": -0.85, "parting_C6–H7_Å": 2.54, "forming_H7–O11_Å": 0.98, "bonded": "C to 4 Ru (×2); C to 1 Ru (×3); C to 2 Ru; O to 2 Ru"}}, "at_the_top": {"bonds_to_the_slab_Å": {"C1–Ru(s)": [2.08, 2.09, 2.21, 2.22], "C2–Ru(s)": [2.24], "C4–Ru(s)": [2.32], "C6–Ru(s)": [2.23, 2.25], "H7–Ru(s)": [1.97], "C8–Ru(s)": [2.2], "C10–Ru(s)": [2.12, 2.14, 2.16, 2.22], "O11–Ru(s)": [2.02, 2.05]}, "own_bonds_Å": {"C1–C2": 1.44, "C2–C4": 1.42, "C4–C6": 1.46, "C6–C8": 1.46, "C8–C10": 1.44}, "bader_charge_e": -2.03, "bader_charges_e": {"C1": -0.55, "C2": -0.07, "C4": -0.08, "C6": -0.34, "C8": -0.08, "C10": -0.55, "O11": -0.89}, "work_function_eV": {"clean": 5.2, "with_it": 4.62}, "d_band_centre_of_the_bonded_atoms_when_clean_eV": -1.38, "largest_move_of_a_slab_atom_Å": 0.16, "wavenumbers_cm-1": "1528i 137 206 251 281 306 358 388 398 422 432 449 468 500 530 572 715 796 816 867 1000 1079 1105 1113 1131 1156 1261 1279 1330 1369 2988 3045 3061", "structure_Å": "C1 0.00 0.00 0.91; C2 -0.49 -0.75 2.03; H3 0.16 -1.40 2.63; C4 -1.90 -0.72 2.25; H5 -2.36 -1.39 2.98; C6 -2.67 0.37 1.67; H7 -2.34 1.74 1.73; C8 -4.12 0.47 1.81; H9 -4.64 -0.16 2.55; C10 -4.84 1.31 0.88; O11 -2.52 3.02 1.44; Ru(s) 1.24 -1.42 -0.27; Ru(s) 1.23 1.25 -0.22; Ru(s) -1.39 1.30 0.07; Ru(s) -1.40 -1.52 0.13; Ru(s) -3.68 -0.12 -0.26; Ru(s) -3.68 2.71 -0.21; Ru(s) -6.29 -0.12 0.01; Ru(s) -6.33 2.61 0.06; Ru(s) -1.43 4.00 0.04"}}, "run_times": ["a search for a fragment's poses with the learned potential PET-MAD (66 atoms): 465 s on 16 vCPUs (AMD EPYC).", "a search for a step's saddles with the learned potential PET-MAD (67 atoms): 939 s on 16 vCPUs (Intel Xeon).", "rev-vdW-DF2 search for a saddle and its ends in our DFT code, with the learned potential PET-MAD choosing the steps, 2 runs (67 atoms): 286 to 1,411 s each on 16 vCPUs (AMD EPYC, Intel Xeon).", "rev-vdW-DF2 relaxation of a slab in our DFT code (56 atoms): 27 s on 16 vCPUs (AMD EPYC).", "rev-vdW-DF2 single point on a slab in our DFT code, with a search for lower electronic states, 3 runs (56 to 67 atoms): 19 to 218 s each on 16 vCPUs (AMD EPYC).", "r²SCAN+rVV10 single point on a slab in our DFT code, with a search for lower electronic states, 2 runs (56 to 67 atoms): 124 to 134 s each on 16 vCPUs (AMD EPYC).", "optB88-vdW single point on a slab in our DFT code, with a search for lower electronic states, 2 runs (56 to 67 atoms): 45 to 81 s each on 16 vCPUs (AMD EPYC, Intel Xeon).", "RPBE single point on a slab in our DFT code, with a search for lower electronic states, 2 runs (56 to 67 atoms): 65 to 91 s each on 16 vCPUs (Intel Xeon).", "searches for saddles and their ends with a learned potential, and not DFT (67 atoms): 22 s on one shared H100.", "rev-vdW-DF2 force constants of an adsorbate by finite differences in our DFT code, 2 runs (67 atoms): 744 to 900 s each on 16 vCPUs (Intel Xeon)."]}